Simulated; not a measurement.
{"formula": "CuInSe2", "space_group": "I-42d", "property": "sound speeds, the Debye temperature, and rough estimates of the thermal conductivity", "method": {"name": "Christoffel's equation for sound, starting from the crystal as relaxed in MS2", "program": "VASP 6.6.1", "run_in": "MS2", "by_quantity": ["Debye temperature, longitudinal speed of sound, transverse speed of sound: MS2, from the elastic constants"], "in_general": "The elastic constants, from strained cells in the ground state's own method, give the speeds and the Debye temperature. Cahill's model gives the conductivity of a glass, and Slack's formula a rough one for the crystal, with no scattering calculated and the anharmonicity guessed from Poisson's ratio. In our test on 51 measured crystals, with r²SCAN's elastic constants, Slack's was typically off by a factor of 2.6, either way. The ground state's own program gives the stresses. Our own scripts fit the elastic constants to them, and apply the published formulas."}, "structure": {"cell": {"a": 5.788, "c": 11.64}, "sites": [["Cu", "4a", 0, 0, 0], ["In", "4b", 0, 0, 0.5], ["Se", "8d", 0.2179, 0.25, 0.125]], "relaxed_in": "MS2", "starting_structure": "a measured one from the Crystallography Open Database"}, "values": {"longitudinal_sound_speed_of_a_polycrystal_in_km/s": 3.96, "shear_sound_speed_of_a_polycrystal_in_km/s": 1.97, "Debye_mean_of_the_sound_speeds_in_km/s": 2.18, "highest_sound_speed_in_any_direction_in_km/s": 4.23, "lowest_sound_speed_in_any_direction_in_km/s": 1.51, "acoustic_impedance_of_a_polycrystal_in_MRayl": 22.7, "Debye_temperature_from_the_elastic_constants_in_K": 224, "least_lattice_thermal_conductivity_at_300_K_by_Cahill's_model_in_W/(m_K)": 0.5, "lattice_thermal_conductivity_at_300_K_by_Slack's_formula_in_W/(m_K)": null}, "notes_on_the_results": {"notes": ["Sound, from the elastic constants by VASP's MS2: in a polycrystal 3.96 km/s lengthwise and 1.97 in shear, from a bulk modulus of 60.5 GPa, a shear modulus of 22.1 GPa and a density of 5.73 g/cm³. Its acoustic impedance is 22.7 MRayl.", "The three waves' speeds in km/s are 3.68, 2.34 and 2.33 along a; 3.71, 2.34 and 2.34 along c. Over all directions they range from 1.51 to 4.23.", "Debye temperature: 224 K, from a mean speed of 2.18 km/s, which is over the single crystal's directions and weights the slowest waves most.", "Cahill's model gives 0.50 W/(m K) at 300 K for the conductivity that its lattice would have as a glass, which is roughly the least that it could have.", "In MS2 it is a metal, whose electrons carry and scatter heat, so Slack's estimate is left out."]}, "run_times": {"this_calculation": ["The learned potential PET-OMat, finite-difference Hessian to precondition DFT's relaxation, 4 runs (8 atoms): 10 to 11 s each on 4 vCPUs (AMD EPYC), summing to 41 s.", "VASP, MS2 relaxation in a fixed cell for the elastic constants, 4 runs (8 atoms, 12×12×12 k-mesh): from 14 min (3 steps) to 41 min (4 steps) on 32 vCPUs, summing to 1.8 h.", "Together these used 57 vCPU-hours."]}}